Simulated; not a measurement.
{"formula": "Y2ZnO4", "space_group": "C2/m", "property": "point defect", "of": {"defect": "interstitial Zn"}, "method": {"name": "r²SCAN supercell at one k-point, searched from several starting structures in PBEsol, relaxed in VASP, given its energies by single points in our DFT code, corrected for its size, and set against HSE06's band edges", "program": "VASP 6.6.1 for the supercells' structures, with our DFT code for their energies, our DFT code for the band edges and the permittivity, and pydefect 0.10.1 for the correction", "known_error": "This sort of defect wasn't checked systematically, but donors' levels deeper than 0.1 eV were 0.4 eV from measured ones on average, and anion vacancies' 0.6 eV; formation energies were 0.5 eV off for Schottky and Frenkel pairs, nearly all in halides, and a like calculation of neutral oxygen vacancies was 0.8 eV off. All those tests but the oxygen vacancies' had VASP's energies for the supercells, and not our DFT code's. The cells weren't relaxed again in our DFT code, which would usually change the energies only slightly. A capture's relaxation and emission peak are more sensitive to that."}, "notes": ["Charges from +2 to 0 were calculated, in a supercell of 70 atoms whose images lie 9.7 Å apart. There, at one mean-value k-point, away from Γ, VASP relaxed seven defect structures with PBEsol, and then, with r²SCAN, the best at each charge that the defect held. A relaxation stops, often at its first step in the second functional, once it is predicted to gain under 4 meV more in the first or 8 meV in the second, and that gain is counted. One that runs out of steps may have up to 50 meV left. The size correction (after Kumagai and Oba) uses a static permittivity of 11 to 25 by axis.", "The remaining notes are on the crystal's structure and ground state.", "The gap in r²SCAN is typically 20 to 30% too narrow, by our tests."], "caution": "Some of these results are doubtful; see the notes after them.", "values": {"host_band_gap_eV": 4.63, "stable_charges": [2, 0], "further_charges_may_be_stable": true, "transition_levels": [{"charges": "+2/0", "above_valence_band_eV": 2.56, "below_conduction_band_eV": 2.07}], "formation_energy_with_fermi_level_at_valence_band_top_eV": {"+2": -3.79, "+1": -1.1, "0": 1.33}, "formation_energy_with_fermi_level_in_mid_gap_eV": 0.84, "growth_for_these_energies": {"favours_the_defect": "most", "chemical_potentials_from_elements_at_0_K_eV": {"Zn": 0.0}, "in_equilibrium_with": ["the phases into which the crystal would decompose, in its place", "elemental Zn"]}, "opposite_growth": {"chemical_potentials_from_elements_at_0_K_eV": {"Zn": -2.17}, "in_equilibrium_with": ["the phases into which the crystal would decompose, in its place", "O₂ gas at 1000 K and 1 bar", "solid ZnO from the Materials Project"], "adds_to_formation_energy_eV": 2.17}, "capture_of_a_carrier": {"charge_before": 0, "captures": "hole", "zero_phonon_line_eV": 2.44, "relaxation_energy_eV": 1.39, "mean_phonon_energy_meV": 28, "huang_rhys_factor": 49.9, "classical_barrier_to_nonradiative_capture_eV": 0.2, "emission_peak_if_radiative_eV": 1.05, "emission_width_at_300_K_eV": 0.66}}, "structure": {"cell": {"a": 13.357, "b": 3.541, "c": 9.724, "beta": 121.08}, "sites": [["Y", "4i", 0.1132, 0, 0.4517], ["Y", "4i", 0.3433, 0, 0.1874], ["Zn", "4i", 0.349, 0, 0.7898], ["O", "4i", 0.0809, 0, 0.6544], ["O", "4i", 0.2548, 0, 0.3677], ["O", "4i", 0.298, 0, 0.9326], ["O", "4i", 0.4546, 0, 0.7211]], "relaxed_in": "r²SCAN", "starting_structure": "a guess, made by putting other elements into another crystal's structure, and relaxing or resizing it with learned potentials"}, "ground_state": {"method": "r²SCAN", "program": "our DFT code", "energy_above_hull_meV_per_atom": 63, "magnetic_order": "none"}, "notes_on_the_results": {"notes": ["Aligned by the mean electrostatic potential, HSE06's valence-band top lies 0.76 eV below r²SCAN's, and its conduction-band bottom 0.33 eV above r²SCAN's, whose gap is 3.53 eV with the supercell's settings. Unless it is said below, a deep level stays put while those edges move, so its depth changes by that edge's shift.", "The formation energies and levels are from single points in our DFT code with r²SCAN, at the same k-point, on the structures that VASP relaxed: the perfect cell's and the defect's at charges of +2, +1 and 0. The elements' energies are our DFT code's too, as the chemical potentials are. The structures, the spins, the orbitals that decide which states count and the relaxation that follows a capture are VASP's. So are r²SCAN's own gap and band edges above, and the energy by which the perfect crystal traps a carrier, which therefore compares only roughly with the energies here.", "The level (+2/0) takes more than one electron at once (negative U), and there the charge +1 lies 0.12 eV higher.", "At a charge of +2, it has 4 O at 2.04 to 2.16 Å. At a charge of 0, it has 4 Zn at 2.67 Å, 8 O at 2.85 to 3.22 Å and 3 Y at 3.65 to 3.70 Å.", "These energies put the crystal 63 meV per atom above its competing phases of other formulas, so it is taken as level with them, which narrows the chemical potentials' range or fixes them.", "At a charge of 0 the defect can capture a hole from the valence-band top, which frees 2.44 eV. The atoms then move, by 6.4 amu^½ Å in mass-weighted distance, and give 1.39 eV to phonons, so the emission peaks at 1.05 eV. Of that relaxation, 0.38 eV is the correction for the cell's size, mostly for the ions' polarisation beyond it. The motion and its forces are only those within the cell. By the forces that set off that motion, the phonons' mean energy is 28 meV, and so the Huang–Rhys factor is 50. That makes the band 0.46 eV wide at half its height in the cold, and 0.66 eV at 300 K. The two states' parabolas cross 0.20 eV up, which is the classical barrier to capture without light. Any error in HSE06's gap passes into these energies. This capture is at the level (+1/0), 2.44 eV above the valence-band top and 2.19 eV below the conduction-band bottom. That isn't among the levels above, since the state at a charge of +1 misses being stable by 0.12 eV where it comes nearest. In that state, with one unpaired electron and 39% of the atoms' spin on one Zn, it has 2 O at 2.06 Å. Stiff modes rule the phonons' mean energy, so the Huang–Rhys factor is a lower bound. The hole is taken from its band's edge, though by this method it first traps itself in this crystal, by 0.57 eV, which would lower the zero-phonon line by as much. In our tests in GaN, this method's emission peaks were 0.15 to 0.9 eV too low.", "No run was made at a negative charge, since the search stops where PBEsol shows no level of the defect's own for more electrons, so such a state isn't ruled out.", "O₂ is taken as no richer than at 1000 K and 1 bar, and all else is at 0 K. With the Fermi level less than 1.89 eV above the valence-band top its energy is below zero, so it would form until it had pushed the Fermi level back. No growth is in equilibrium with so unstable a crystal. Its own atoms' chemical potentials are on average 0.06 eV higher than those that are used, and one element's may be many times that, which would shift the formation energies, but not the levels.", "Each charge's spin was chosen at a k-point that splits degenerate levels, and in PBEsol unless another came close there, so a higher one may be the true one. Only its likeliest places were calculated, so a lower one may have been missed. Only the nearest neighbours are listed, so longer bonds may be left out. HSE06 often makes so wide a gap too narrow, by a few tenths of an eV or, in the widest, by over 2 eV, so levels may lie further from one edge or both than is given, and one just inside the true gap may be missed. The edges' error also passes into the formation energies of charged states, and of those with a shallow or localised carrier."]}, "run_times": {"this_property": ["Our DFT code, r²SCAN single point (14 atoms, 54 k-points): 9 s on 4 vCPUs (Intel Xeon).", "Our DFT code, HSE06 single point with band energies (14 atoms, 36 k-points, bands at 2 k-points): 43 s on 16 vCPUs (Intel Xeon).", "Our DFT code, r²SCAN single point with band energies (14 atoms, 108 k-points, bands at 4 k-points): 16 s on 4 vCPUs (Intel Xeon).", "Our DFT code, r²SCAN DFPT Γ-point phonons, permittivity and Born charges with their ground state (14 atoms, 54 k-points, further k-points of its own for the field's response): 34 s on 16 vCPUs (AMD EPYC).", "pydefect, finite-size charge corrections, 9 runs: 2 to 3 s each on 4 vCPUs, summing to 22 s.", "Our DFT code, r²SCAN single point, 4 runs (1 k-point): from 15 s (71 atoms) to 26 s (71 atoms, spin-polarised, charged cell) on 4 vCPUs (Intel Xeon), summing to 82 s.", "Its runs, timed or not, include those on the perfect crystal, and any on an element, but not those behind its hull of competing phases."]}}